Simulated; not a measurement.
{"formula": "SrSi7P10", "space_group": "P1", "property": "point defect", "of": {"defect": "S on P's site", "site": ["P", "1a", 0.5452, 0.1608, 0.9139]}, "method": {"name": "r²SCAN supercell at one k-point, searched from several starting structures in PBEsol, corrected for its size, and set against HSE06's band edges", "program": "VASP 6.6.1, with our DFT code for the band edges and the permittivity, and pydefect 0.10.1 for the correction", "known_error": "Twenty donors' levels were 0.15 eV from measured ones on average, but the seven deeper than 0.1 eV were 0.4 off and the worst 1.4; formation energies were 0.5 eV off for Schottky and Frenkel pairs, nearly all in halides, and a like calculation of neutral oxygen vacancies was 0.8 eV off."}, "notes": ["Only the nearest neighbours are listed, so longer bonds may be left out."], "structure": {"cell": {"a": 6.185, "b": 8.095, "c": 8.193, "alpha": 106.77, "beta": 99.14, "gamma": 105.19}, "sites": [["Sr", "1a", -0.0001, 0.0031, 0.0009], ["Si", "1a", 0.0431, 0.8233, 0.4481], ["Si", "1a", 0.2342, 0.5837, 0.0865], ["Si", "1a", 0.4197, 0.2963, 0.7406], ["Si", "1a", 0.4875, 0.6384, 0.5226], ["Si", "1a", 0.5702, 0.0096, 0.363], ["Si", "1a", 0.6662, 0.3803, 0.1713], ["Si", "1a", 0.9501, 0.4617, 0.6196], ["P", "1a", 0.1027, 0.3513, 0.8182], ["P", "1a", 0.2136, 0.7252, 0.6468], ["P", "1a", 0.28, 0.092, 0.4569], ["P", "1a", 0.3508, 0.4269, 0.2509], ["P", "1a", 0.443, 0.8462, 0.081], ["P", "1a", 0.5452, 0.1608, 0.9139], ["P", "1a", 0.6722, 0.5546, 0.7285], ["P", "1a", 0.7579, 0.9046, 0.5586], ["P", "1a", 0.8392, 0.2518, 0.3473], ["P", "1a", 0.9161, 0.6389, 0.1644]], "relaxed_in": "r²SCAN", "starting_structure": "a calculated one from the Open Quantum Materials Database"}, "values": {"host_band_gap_eV": 1.36, "stable_charges": [1, 0], "transition_levels": [{"charges": "+1/0", "above_valence_band_eV": 1.34, "below_conduction_band_eV": 0.02, "kind": "shallow donor"}], "formation_energy_with_fermi_level_at_valence_band_top_eV": {"+1": -0.22, "0": 1.12, "-1": 3.17}, "formation_energy_with_fermi_level_in_mid_gap_eV": 0.46, "growth_for_these_energies": {"favours_the_defect": "most", "chemical_potentials_from_elements_at_0_K_eV": {"S": -1.72, "P": -0.11}, "in_equilibrium_with": ["solid SiP from the Materials Project", "solid SiP₂ from the Materials Project", "solid SrS from the Materials Project"]}}, "ground_state": {"method": "r²SCAN", "program": "our DFT code", "energy_above_hull_meV_per_atom": 0, "magnetic_order": "none"}, "notes_on_the_results": {"notes": ["Charges from +1 to −1 were calculated, in a supercell of 54 atoms whose images lie 9.5 Å apart. There, at one mean-value k-point, away from Γ, VASP relaxed eleven defect structures with PBEsol, and then, with r²SCAN, the best at each charge that the defect held. A relaxation stops, often at its first step in the second functional, once it is predicted to gain under 4 meV more in the first or 8 meV in the second, and that gain is counted. One that runs out of steps may have up to 50 meV left. The size correction (after Kumagai and Oba) uses a static permittivity of 14.8 to 19.0 by axis. Of three sites it is on the one that is lowest at a charge of +1, by 0.80 and 0.82 eV in PBEsol. Its other charges were started only there, and on another site its levels may differ. Of the ten sites that P has, only three were calculated.", "Aligned by the mean electrostatic potential, HSE06's valence-band top lies 0.28 eV below r²SCAN's, and its conduction-band bottom 0.08 eV above r²SCAN's, whose gap is 1.00 eV with the supercell's settings. Unless it is said below, a deep level stays put while those edges move, so its depth changes by that edge's shift.", "The level (+1/0) is shallow: no deeper state of its electron was found by a search that began in PBEsol, and a hydrogen-like model with a calculated band mass of 0.38 free-electron masses binds it by roughly 0.019 eV. No negative state was found to be stable in the gap (though the crossing (+1/−1) lies only 0.33 eV inside the conduction band).", "At a charge of +1, it has 2 Si at 2.16 Å, where P had 2 Si at 2.19 Å.", "At a charge of −1 it or the atoms near it can rearrange, but the best such structure that was found misses being stable by 0.69 eV where it comes nearest: it has 1 Si at 2.06 Å, where P had 2 Si at 2.19 Å (of which 1 Si is now 3.19 Å away), and one Si atom has moved 0.9 Å away from the defect's site.", "At a charge of −1 the extra electrons spread widely from each of the search's usual starting structures that settled in PBEsol, whose conduction band lies too low. So four distorted starting structures were relaxed again at a k-point where that band lies 0.42 eV higher. The lowest structure that kept those electrons localised was relaxed in r²SCAN at the usual k-point, and kept them there too.", "With the Fermi level less than 0.22 eV above the valence-band top its energy is below zero, so it would form until it had pushed the Fermi level back.", "The remaining notes are on the crystal's structure and ground state.", "At its size, the gap in r²SCAN is typically 20 to 40% too narrow, by our tests, and can be under half the real one."]}, "run_times": {"this_property": ["Our DFT code, r²SCAN single point (18 atoms, 36 k-points): 31 s on 4 vCPUs (AMD EPYC).", "Our DFT code, HSE06 single point with band energies (18 atoms, 45 k-points, bands at 5 k-points): 3.4 min on 32 vCPUs (AMD EPYC).", "Our DFT code, r²SCAN single point with band energies (18 atoms, 60 k-points, bands at 4 k-points): 13 s on 16 vCPUs (AMD EPYC).", "Our DFT code, r²SCAN DFPT Γ-point phonons, permittivity and Born charges with their ground state (18 atoms, 80 k-points, further k-points of its own for the field's response): 3.3 min on 16 vCPUs (AMD EPYC).", "pydefect, finite-size charge corrections, 11 runs: 2 to 3 s each on 4 vCPUs, summing to 30 s.", "Its runs, timed or not, include those on the perfect crystal, and any on an element, but not those behind its hull of competing phases."]}}